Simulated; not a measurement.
{"formula": "ScBO3", "space_group": "R-3c", "property": "point defect", "of": {"defect": "Mg on Sc's site"}, "method": {"name": "HSE06 supercell at one k-point, with the atoms held where r²SCAN left them after a search in PBEsol, and corrected for its size", "program": "VASP 6.6.1, with our DFT code for the band gap and the permittivities, and pydefect 0.10.1 for the correction", "known_error": "Only two deep acceptors' levels were checked, which were 0.06 and 0.13 eV deeper than measured; it binds localised holes less deeply than our study in r²SCAN, by up to 2 eV in the widest gaps."}, "notes": ["Charges from +1 to −1 were calculated, in a supercell of 80 atoms whose images lie 9.5 Å apart. There, at one mean-value k-point, away from Γ, VASP relaxed six defect structures with PBEsol, and then, with r²SCAN, the best at each charge that the defect held. A relaxation stops, often at its first step in the second functional, once it is predicted to gain under 4 meV more in the first or 8 meV in the second, and that gain is counted. One that runs out of steps may have up to 50 meV left. The size correction (after Kumagai and Oba) uses a static permittivity of 12.6 to 13.4 by axis.", "The remaining notes are on the crystal's structure and ground state.", "The gap in r²SCAN is typically 20 to 30% too narrow, by our tests."], "caution": "Some of these results are doubtful; see the notes after them.", "values": {"stable_charges": null, "transition_levels": null}, "structure": {"cell": {"a": 4.763, "c": 15.302}, "sites": [["Sc", "6b", 0, 0, 0], ["B", "6a", 0, 0, 0.25], ["O", "18e", 0.2893, 0, 0.25]], "relaxed_in": "r²SCAN", "starting_structure": "a measured one from the Crystallography Open Database"}, "ground_state": {"method": "r²SCAN", "program": "our DFT code", "energy_above_hull_meV_per_atom": 0, "magnetic_order": "none"}, "notes_on_the_results": {"notes": ["VASP then ran HSE06 on three of the defect's structures and on the perfect cell, with the atoms held. Those are the states that were stable in r²SCAN or might become so, and the hybrid hasn't tested any other charge. The valence-band top is the perfect cell's highest level, moved by r²SCAN's step from its k-point to the true top, and the gap of 6.3 eV is HSE06's by our DFT code.", "Its levels in HSE06 aren't settled, since not every run finished soundly.", "Counting from the valence-band top, the study from r²SCAN's energies, in the same gap, has (0/−1) at 1.31 eV. That study's energy at a charge of 0 isn't plain r²SCAN's, whose self-interaction tends to spread a carrier. The trapped hole's energy is taken from its orbital, as calculated in the same structure without that carrier.", "These further numbers aren't settled. By HSE06's own states, at 0 and −1, (0/−1) lies 0.70 eV above the valence-band top."]}, "run_times": {"this_property": ["Our DFT code, r²SCAN single point (10 atoms, 108 k-points): 5 s on 4 vCPUs (AMD EPYC).", "Our DFT code, HSE06 single point with band energies (10 atoms, 4×4×4 k-mesh, bands at 1 k-point): 11 s on 16 vCPUs (AMD EPYC).", "Our DFT code, r²SCAN single point with band energies (10 atoms, 196 k-points, bands at 4 k-points): 7 s on 4 vCPUs (AMD EPYC).", "Our DFT code, r²SCAN DFPT Γ-point phonons, permittivity and Born charges with their ground state (10 atoms, 108 k-points, further k-points of its own for the field's response): 11 s on 16 vCPUs (AMD EPYC).", "pydefect, finite-size charge corrections, 10 runs: 2 to 4 s each on 4 vCPUs, summing to 30 s.", "Its runs, timed or not, include those on the perfect crystal, and the semilocal search for the defect's structures."]}}